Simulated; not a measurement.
{"formula": "MnFe4Si3", "space_group": "Amm2", "property": "magnetic ground state among collinear orders", "method": {"name": "r²SCAN", "program": "dft", "known_error": "On metals of V to Ni other than oxides and halides in our tests, it told rightly whether a magnet has a net moment or is an antiferromagnet in 82 of 96, made strong magnets' net moments 14% too large on average, and gave moments to 13 of 22 that have no magnetic order. Its competing phases and elements may have used one too. Put on one zero, their energies agreed within 0.13 meV per atom in nine of ten, but about one magnetic run in fifty ended in another state."}, "notes": ["The moments are spins alone, and a site's is that within a sphere whose radius is about 0.4 of its atom's shortest bond.", "A label such as Fe1 counts that element's sites, in the structure's order.", "Moments that are too large can reverse the polarisation's sign, as they do in iron.", "r²SCAN puts the magnetic metals Cr, Fe and Co too low in energy beside many of their compounds, so one that has been made can seem unstable, most of all where that element is among its competing phases.", "In our tests r²SCAN made most magnetic metals' net moments too large, a few by over half. A weak moment can be several times too large, and even a large one may not be real."], "caution": "Some of these results are doubtful; see the notes after them.", "structure": {"cell": {"a": 4.657, "b": 11.616, "c": 6.865}, "sites": [["Mn", "4d", 0, 0.1154, 0], ["Fe", "2a", 0, 0, 0.3623], ["Fe", "2b", 0.5, 0, 0.8619], ["Fe", "4e", 0.5, 0.1156, 0.2344], ["Fe", "8f", 0.2491, 0.17, 0.6163], ["Si", "2a", 0, 0, 0.7073], ["Si", "2b", 0.5, 0, 0.5132], ["Si", "4d", 0, 0.198, 0.3204], ["Si", "4e", 0.5, 0.1977, 0.9156]], "relaxed_in": "r²SCAN", "starting_structure": "a calculated one from the Materials Project"}, "values": {"magnetic_order": "ferromagnetic", "kind_of_order_is_decided_in_this_method": false, "net_moment_μB_per_formula_unit": 10.48, "magnetisation_T": 1.32, "site_moments_μB": {"Mn": 3.17, "Fe1": 2.19, "Fe2": 2.14, "Fe3": 2.42, "Fe4": 1.7, "Si1": -0.12, "Si2": -0.12, "Si3": -0.11, "Si4": -0.12}, "spin_polarisation_at_fermi_level_percent": -54, "list_of_orders": [{"order": "parallel spins", "energy_meV_per_magnetic_atom": 0}, {"order": "spins opposed in none of the Fe1–Mn pairs at 2.83 Å, none of the Fe2–Fe4 pairs at 2.85 Å, none of the Fe2–Mn pairs at 2.85 Å and all of the Fe4–Mn pairs at 2.86 Å", "energy_meV_per_magnetic_atom": 5.6}, {"order": "spins opposed in none of the Fe1–Mn pairs at 2.83 Å, all of the Fe2–Fe4 pairs at 2.85 Å, none of the Fe2–Mn pairs at 2.85 Å and none of the Fe4–Mn pairs at 2.86 Å", "energy_meV_per_magnetic_atom": 25}, {"order": "Fe opposed to Mn (spins opposed in all of the Fe1–Mn pairs at 2.83 Å, none of the Fe2–Fe4 pairs at 2.85 Å, all of the Fe2–Mn pairs at 2.85 Å and all of the Fe4–Mn pairs at 2.86 Å)", "energy_meV_per_magnetic_atom": 99}]}, "measured": ["Measured on MnFe4Si3 (alloy, P63/mcm): saturation moment per atom 0.9523 μB (20 K, vibrating-sample magnetometry)."], "ground_state": {"method": "r²SCAN", "program": "dft", "energy_above_hull_meV_per_atom": 15}, "notes_on_the_results": {"notes": ["By their coarse meshes of k-points, the list's energies can be several meV off.", "The polarisation is averaged over about 0.1 eV, and is negative since it favours the minority spin.", "The magnetic order is undecided, since the lowest states are too close to rank with confidence. One of them has opposed spins and no net moment, and the values are for another.", "This is the lowest state found from 42 collinear starts. The list's distances and energies, per Mn or Fe atom, are from rougher runs with fewer k-points, on the structure relaxed from parallel spins. With the two compared states relaxed and with the full k-points, the best other state lies 0.8 meV per Mn or Fe atom higher. The list leaves out further states, from +42 up."]}}